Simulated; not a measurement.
{"formula": "ZrPd6Pt2", "space_group": "P4_2/mnm", "property": "relaxed structure and formation energy", "method": {"name": "r²SCAN", "program": "our DFT code", "known_error": "On alloys and other crystals with few anions or none in our tests, it missed measured formation enthalpies by 0.05 eV per atom and volumes by 1.5% on average. Its competing phases and elements may have used any of our builds. Put on one zero, their energies agreed within 0.13 meV per atom in nine of ten, but about one magnetic run in fifty ended in another state."}, "notes": ["A learned potential took the relaxation's first steps, and DFT finished it. No distortion of lower symmetry was looked for, except any that an order of spins or orbitals brings, so the crystal may be unstable against one.", "The values with spin–orbit coupling rest on a further run, with no atom moved. All the others leave it out. In our tests on six compounds, our DFT code and VASP differed by 0.01 eV per atom on average in the coupling's effect on the formation energy.", "The hull is built from a list of measured and predicted phases of these elements, in the same method. Most of those were relaxed by a learned potential and then loosely by DFT, which in a few left the potential's cell as it was.", "In our tests the cohesive energies of 22 transition metals missed by 0.4 eV per atom on average, and a compound carries its elements' errors in proportion.", "The states at the Fermi level are averaged over about 0.1 eV.", "A label such as Pd1 counts that element's sites, in the structure's order.", "The formation energy is relative to ω-Zr (lower in r²SCAN than its usual form), fcc Pd (ferromagnetic in r²SCAN, unlike the real metal; the moments lower that metal by about 10 meV per Pd atom) and fcc Pt.", "Our list of phases has no other structure of this formula, so none was compared."], "structure": {"cell": {"a": 8.383, "c": 3.97}, "sites": [["Zr", "2a", 0, 0, 0], ["Pd", "4f", 0.3332, 0.3332, 0], ["Pd", "8i", -0.0004, 0.6674, 0], ["Pt", "4g", 0.3339, 0.6661, 0]], "relaxed_in": "r²SCAN", "before_relaxation": {"source": "a guess, made by putting other elements into another crystal's structure, and relaxing or resizing it with learned potentials", "space_group": "P4_2/mnm", "cell": {"a": 8.346, "c": 4.037}, "sites": [["Zr", "2a", 0, 0, 0], ["Pd", "4f", 0.3329, 0.3329, 0], ["Pd", "8i", 0.0005, 0.6678, 0], ["Pt", "4g", 0.3336, 0.6664, 0]]}}, "values": {"formation_energy_eV_per_atom": -0.483, "energy_above_hull_meV_per_atom": 0, "cohesive_energy_eV_per_atom": 5.11, "band_gap_eV": 0.0, "states_at_fermi_level_per_eV_per_atom": 0.97, "unenhanced_sommerfeld_coefficient_mJ_per_K2_per_mol_of_atoms": 2.3, "density_g_per_cm3": 13.33, "volume_Å3_per_atom": 15.5, "magnetic_order": "none", "formation_energy_with_spin_orbit_eV_per_atom": -0.473, "band_gap_with_spin_orbit_eV": 0.0, "states_at_fermi_level_with_spin_orbit_per_eV_per_atom": 0.97, "dimensions_of_bonding": 3, "is_polar": false, "nearest_neighbours_Å": {"Pd–Pd": 2.79, "Pd–Pt": 2.79, "Zr–Pd": 2.79}, "neighbours": {"Zr": "8 Pd (4 at 2.79 and 4 at 2.80 Å) and 4 Pt at 2.80 Å [cuboctahedron]", "Pd1": "6 Pd (2 at 2.79 and 4 at 2.80 Å), 4 Pt (2 at 2.79 and 2 at 2.80 Å) and 2 Zr at 2.80 Å [cuboctahedron]", "Pd2": "1 Zr at 2.79 Å, 8 Pd (1 at 2.79, 2 at 2.80 and 5 at 2.81 Å) and 3 Pt at 2.80 Å [cuboctahedron]", "Pt": "10 Pd (2 at 2.79 and 8 at 2.80 Å) and 2 Zr at 2.80 Å [cuboctahedron]"}, "shortest_distances_of_other_pairs_Å": {"Pt–Pt": 3.94, "Zr–Zr": 3.97}, "lowest_mixture_of_other_formulas": [{"formula": "ZrPd4Pt3", "space_group": "Immm", "share_of_atoms": 0.593, "formation_energy_eV_per_atom": -0.565, "structure_is_by_analogy": true}, {"formula": "ZrPd8", "space_group": "I4/mmm", "share_of_atoms": 0.333, "formation_energy_eV_per_atom": -0.439, "structure_is_by_analogy": true}, {"formula": "Pd", "share_of_atoms": 0.074}], "energy_above_that_mixture_meV_per_atom": -2}, "notes_on_the_results": {"notes": ["The relaxed crystal is itself among the listed phases, one built by analogy with a form of ZrPd₆Au₂.", "No lower state came from starting with parallel or opposed spins."]}, "run_times": {"relaxation_and_ground_state": ["The learned potential PET-MAD, first guess at the structure, which DFT may not use (18 atoms): 14 s on 4 vCPUs (AMD EPYC).", "Our DFT code, r²SCAN single point, 12 runs (18 atoms): from 21 s (108 k-points, light settings) to 44 s (108 k-points, spin-polarised, light settings) on 4 vCPUs (Intel Xeon), summing to 7.6 min.", "Our DFT code, r²SCAN single point, 9 runs: from 9 s (18 atoms, 108 k-points, spin-polarised, light settings) to 92 s (36 atoms, 81 k-points, spin-polarised, light settings) on 16 vCPUs, summing to 5.7 min.", "Our DFT code, r²SCAN relaxation (18 atoms, 160 k-points, 5 steps): 22 s on 16 vCPUs (Intel Xeon).", "Our DFT code, r²SCAN single point with band energies (18 atoms, 160 k-points, bands at 103 k-points): 15 s on 16 vCPUs (AMD EPYC).", "Our DFT code, r²SCAN single point with density of states (18 atoms, 64 k-points, 512-point k-mesh for the density of states): 18 s on 16 vCPUs (Intel Xeon).", "Our DFT code, r²SCAN+SOC single point with density of states (18 atoms, 64 k-points, 512-point k-mesh for the density of states): 58 s on 16 vCPUs (Intel Xeon).", "Together these used 2.6 vCPU-hours."]}}